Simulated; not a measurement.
{"formula": "KSb4O6I", "space_group": "P6/mmm", "property": "electric field gradients and quadrupole couplings", "method": {"name": "r²SCAN", "program": "dft", "known_error": "In our tests on 74 crystals, 83 quadrupole couplings of various elements lay typically 10% from the measured ones, and within 25% four times in five, though small ones can be far off."}, "notes": ["The gradients are for atoms at rest. Vzz is the tensor's principal value of largest size. A coupling is the size of eQVzz/h, for the isotope's tabulated quadrupole moment Q (Stone, IAEA, INDC(NDS)-0833, 2021).", "Spin–orbit coupling is left out, which can move the gradients at and beside Sb and I. In our tests it moved some heavy elements' by next to nothing, and Bi's in Bi₂Se₃ by over half.", "The remaining notes are on the crystal's structure and ground state.", "The gap in r²SCAN is typically 20 to 30% too narrow, by our tests.", "With spin–orbit coupling a gap in r²SCAN is usually too narrow, so it needn't be nearer the real one than the gap without."], "values": {"sites": {"K": {"Vzz_1e21_V_per_m2": 1.4, "asymmetry": 0.0, "isotope": "39K", "quadrupole_coupling_size_MHz": 2.04, "highest_NQR_line_MHz": 1.02}, "Sb": {"Vzz_1e21_V_per_m2": -30.6, "asymmetry": 0.0, "isotope": "121Sb", "quadrupole_coupling_size_MHz": 402, "highest_NQR_line_MHz": 121}, "O": {"Vzz_1e21_V_per_m2": 7.88, "asymmetry": 0.73, "isotope": "17O", "quadrupole_coupling_size_MHz": 4.88, "highest_NQR_line_MHz": 1.35}, "I": {"Vzz_1e21_V_per_m2": 2.88, "asymmetry": 0.0, "Vzz_axis": "along c", "isotope": "127I", "quadrupole_coupling_size_MHz": 47.8, "highest_NQR_line_MHz": 14.3}}}, "structure": {"cell": {"a": 5.771, "c": 9.588}, "sites": [["K", "1a", 0, 0, 0], ["Sb", "4h", "1/3", "2/3", 0.2836], ["O", "6i", 0.5, 0, 0.1732], ["I", "1b", 0, 0, 0.5]], "relaxed_in": "r²SCAN", "starting_structure": "a calculated one from the Alexandria database"}, "ground_state": {"method": "r²SCAN", "program": "dft", "energy_above_hull_meV_per_atom": 45, "magnetic_order": "none"}, "notes_on_the_results": {"notes": ["By Löwdin's projections, I's p orbital along the axis of Vzz holds 1.86 electrons, and the two across it 1.85 each on average. These counts move charge from anions to cations, so they compare only between sites with like neighbours, and to about 0.03 electron. In our tests an imbalance of under 0.2 electron followed the gradient poorly."]}, "run_times": {"this_property": ["r²SCAN single point with electric field gradients (12 atoms, 196 k-points): 15 s on 4 vCPUs (Intel Xeon).", "r²SCAN single point (12 atoms, 196 k-points): 24 s on 4 vCPUs (Intel Xeon).", "Together these used 2.6 vCPU-minutes."]}}